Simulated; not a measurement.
{"material": "amorphous SiO₂/largely crystalline HfO₂ with an oxide layer of 50% In and 50% La, at 10.9×10¹⁴ cations/cm²", "family": "thinner and thicker dipole layers between amorphous silica and largely crystalline hafnia", "design": {"dopant": "In", "codopant": "La", "share": 50, "cations": 12}, "added_cations_1e14_per_cm2": {"In": 5.44, "La": 5.44}, "method": "Learned potentials made this structure. NEP89 quenched the two films, and PET-MAD relaxed them, and then, with every mass set to 25 u, melted the middle of the stack at 5000 K, held it at 3200 K for 4.5 ps, cooled it to 1400 K in 9 ps and then to 100 K, and relaxed it. r²SCAN at 500 eV (PAW, Γ point, dipole correction) then relaxed it for up to 12 steps, towards 0.12 eV/Å. Atoms tagged 0 stayed where the potentials put them, and those tagged 2 moved as one body. The undoped stacks' and crystalline oxides' values were calculated beforehand in the DFT code, with the same PAW files. A threshold shift is the vacuum step of a blank, which is the same stack with a layer of HfO₂, less this stack's. The blank's layer has as many cations as this one. What HSE06 adds to the blank is taken from a blank with eight. No cell was tested for whether bonds still join the silica to the hafnia.", "check_against_measurements": "At this dose the method failed its check. With La, Al and Y, mean shifts from the blank were 0.37 V off, where predicting no shift gives 0.29, though the three came out in the measured order. From the stack with no layer, which wasn't the check's zero, they were 0.20 V off. The measured values were interpolated or scaled from other doses, and the other elements and quantities are unchecked at this one. No measured shift was compared for In. Measured with La alone, in other stacks: −55 mV for each 10¹⁴/cm² (Suarez-Segovia et al., IEEE Electron Device Letters), and −0.35 V from a cap of unknown dose (Sato et al., VLSI Symposium 2008).", "limits": "There is no silicon channel, gate metal or fixed charge, and the layer was put at the interface by hand. The potentials have no explicit long-range electrostatics. PET-MAD's energies favour large dipoles more than r²SCAN's do, so it probably exaggerates differences between layers. The slab's free faces can set its gap. The melt's height is fixed by an assumed volume for each oxide, which the added thickness mostly repeats.", "note": "This is one small glass. Its step scatters from glass to glass by 0.6 to 1.2 V, depending on the layer, so only the mean of many is a prediction. A state's shares are as the DFT code divides it among the atoms, and another division would give other shares.", "zero_of_the_shifts": "The blank only adds HfO₂ to HfO₂, which should shift nothing, yet its vacuum step lies 0.41 ± 0.05 V from that of the stack with no layer, for an unknown cause. So the zero of these shifts is unsure by about that much, and those from the blank were mostly more negative than the measured ones.", "threshold_shift_of_all_cells_V": {"mean": -0.712, "standard_error": 0.066, "cells": 126, "mean_from_the_stack_with_no_layer": -0.309}, "r2SCAN": {"vacuum_step_hafnia_less_silica_eV": -0.308, "slab_gap_eV": 2.963, "highest_filled_state_shares": {"O": 0.95, "Si": 0.0, "Hf": 0.04, "La": 0.0, "In": 0.01}, "lowest_empty_state_shares": {"O": 0.6, "Si": 0.05, "Hf": 0.02, "La": 0.06, "In": 0.27}, "threshold_shift_V": -1.091, "largest_force_left_eV_per_angstrom": 0.096, "dopants": {"In": {"effective_coordination_number": 4.74, "oxygen_bond_angstrom": 2.116, "share_of_its_oxygens_on_Si": 0.33, "share_of_its_oxygens_on_Hf": 0.54}, "La": {"effective_coordination_number": 5.4, "oxygen_bond_angstrom": 2.428, "share_of_its_oxygens_on_Si": 0.44, "share_of_its_oxygens_on_Hf": 0.41}}, "Si_O_Si_bridges": 41, "oxygens_on_one_Si": 14, "O_O_bonds": 0}, "structure_from_the_learned_potentials": {"cell_angstrom": [10.5, 10.5, 31.0], "elements": "O Si O O O Si Si Si Si O O Si O O Si O O Si O O O Si O O O O O Si Si Si O O O O O Si O Si O Si O O O Si Si O O O Si Si O O Si O Si O O O O O O Si O O Si O O O O O O Si Hf O O Hf O Hf O Hf O O Hf O Hf O O O O O Hf Hf Hf O O Hf O O O Hf O Hf O Hf O O O O Hf Hf Hf Hf O Hf O O O Hf O O O O O Hf O Hf O O O O Hf O O O O Hf O O O O O Hf O O O O O O La O O O O O O O O In In La In O O La O In In La In La La O O O", "tags": "000101101000011110101101111000110100010111000001100111101000011001010111222211211122221111112221221122221111221112222112212122111112211121222211111111111111111111111111111111", "positions_angstrom": [[9.705, 2.914, 5.478], [5.353, 4.503, 6.889], [2.316, 9.972, 6.002], [5.145, 4.494, 10.859], [0.91, 6.389, 7.818], [9.517, 6.504, 12.314], [7.009, 4.148, 15.966], [0.956, 6.766, 6.219], [2.053, 7.065, 11.812], [6.154, 0.969, 8.084], [7.594, 1.298, 5.916], [10.492, 2.656, 8.628], [0.578, 3.699, 7.533], [7.755, 8.84, 10.256], [4.035, 1.85, 11.636], [1.589, 7.186, 10.262], [1.997, 9.981, 10.406], [9.18, 1.547, 6.254], [5.53, 10.054, 10.178], [6.654, 5.392, 6.509], [3.121, 5.544, 15.112], [2.2, 9.898, 12.01], [1.204, 1.643, 9.006], [9.444, 1.793, 12.563], [0.637, 6.949, 12.606], [5.208, 2.094, 12.681], [6.539, 3.891, 17.509], [7.882, 5.614, 7.515], [3.874, 9.891, 6.539], [2.011, 6.292, 9.004], [3.102, 5.825, 11.988], [6.565, 6.414, 10.216], [5.508, 2.968, 6.372], [6.8, 1.066, 15.992], [10.183, 0.298, 5.905], [0.75, 9.684, 6.468], [4.953, 0.424, 5.836], [7.897, 7.307, 9.824], [9.308, 1.839, 7.853], [3.493, 4.598, 10.962], [10.056, 0.229, 10.357], [3.079, 3.219, 11.74], [0.666, 5.363, 5.396], [6.073, 1.426, 6.518], [3.725, 6.947, 6.701], [9.153, 5.271, 6.67], [5.13, 4.514, 8.51], [2.516, 4.852, 9.664], [2.01, 5.915, 16.204], [10.303, 4.247, 6.211], [4.221, 5.457, 6.244], [9.73, 2.844, 10.09], [0.886, 0.107, 9.432], [7.684, 1.004, 10.857], [6.2, 4.932, 9.643], [3.804, 10.355, 8.103], [2.002, 7.549, 16.691], [2.442, 7.147, 5.765], [4.506, 8.368, 6.464], [0.769, 9.697, 8.101], [0.193, 8.203, 6.002], [6.929, 10.028, 11.016], [6.698, 9.792, 12.595], [7.91, 7.113, 8.165], [4.909, 0.551, 9.053], [3.152, 0.662, 12.347], [7.689, 4.542, 8.736], [4.28, 1.709, 10.022], [3.37, 6.848, 8.298], [0.894, 9.961, 12.95], [9.129, 6.702, 10.72], [9.254, 1.515, 10.973], [0.975, 6.573, 25.165], [0.966, 2.571, 23.597], [0.974, 5.096, 23.782], [4.472, 1.319, 25.178], [5.858, 3.564, 14.977], [2.856, 10.235, 20.25], [2.724, 5.422, 25.598], [1.035, 2.348, 21.427], [6.76, 6.792, 18.644], [8.122, 8.897, 19.931], [6.222, 3.982, 24.071], [6.224, 0.171, 25.604], [0.971, 1.316, 25.177], [7.97, 10.349, 23.783], [4.738, 0.873, 20.209], [1.099, 0.906, 19.84], [2.524, 9.078, 21.895], [2.06, 4.991, 17.518], [4.503, 7.312, 21.413], [4.343, 2.534, 21.427], [7.973, 6.572, 25.168], [4.469, 7.82, 23.59], [0.972, 10.351, 23.776], [9.695, 10.312, 20.17], [2.721, 2.613, 25.552], [7.968, 2.572, 23.592], [1.12, 6.233, 19.855], [8.059, 10.252, 16.825], [6.225, 7.862, 25.545], [7.972, 1.32, 25.176], [4.474, 10.347, 23.789], [2.722, 3.98, 24.076], [9.467, 5.906, 18.287], [9.766, 1.299, 21.539], [9.822, 3.778, 21.903], [6.401, 6.371, 21.396], [6.222, 9.234, 24.073], [9.722, 9.237, 24.062], [6.228, 9.921, 20.065], [7.989, 6.914, 17.242], [2.972, 10.468, 18.143], [4.473, 6.567, 25.173], [2.716, 7.865, 25.543], [9.715, 2.616, 25.554], [7.968, 7.822, 23.583], [9.879, 4.938, 20.057], [8.738, 7.496, 13.329], [9.724, 5.427, 25.596], [4.472, 5.096, 23.782], [8.031, 4.022, 19.998], [9.723, 7.867, 25.533], [1.058, 7.586, 21.506], [4.469, 2.568, 23.593], [2.721, 9.233, 24.068], [2.716, 6.545, 21.841], [9.605, 6.465, 21.347], [0.948, 2.833, 14.85], [6.28, 8.955, 21.942], [7.957, 7.641, 21.525], [9.724, 0.172, 25.593], [6.223, 5.42, 25.596], [9.762, 9.013, 21.946], [2.752, 1.222, 21.675], [8.059, 2.597, 21.473], [2.718, 0.17, 25.597], [4.415, 8.816, 20.053], [7.972, 5.099, 23.78], [0.975, 7.821, 23.579], [6.22, 2.613, 25.547], [9.721, 3.984, 24.077], [7.501, 0.952, 20.516], [0.85, 8.878, 19.803], [9.571, 8.35, 17.071], [9.415, 4.965, 12.755], [8.397, 3.398, 15.434], [4.333, 6.042, 19.826], [7.188, 1.604, 13.847], [7.34, 8.491, 16.024], [0.477, 5.943, 15.51], [2.717, 3.732, 21.827], [9.119, 0.036, 14.993], [6.443, 10.228, 18.131], [9.429, 0.448, 18.202], [7.293, 5.757, 15.741], [1.309, 10.369, 15.75], [6.136, 5.01, 19.518], [2.711, 4.845, 19.591], [3.568, 3.378, 14.563], [0.251, 1.05, 14.119], [2.834, 8.406, 12.29], [0.897, 3.557, 19.742], [5.231, 1.827, 17.733], [4.426, 3.427, 19.57], [10.03, 4.342, 14.592], [3.112, 9.429, 16.362], [6.205, 7.99, 14.147], [0.534, 7.456, 18.257], [10.417, 8.425, 14.812], [1.256, 1.575, 17.487], [6.18, 3.35, 21.911], [3.363, 2.175, 16.462], [4.548, 8.912, 15.111]]}, "structure_after_r2SCAN": {"cell_angstrom": [10.5, 10.5, 31.0], "elements": "O Si O O O Si Si Si Si O O Si O O Si O O Si O O O Si O O O O O Si Si Si O O O O O Si O Si O Si O O O Si Si O O O Si Si O O Si O Si O O O O O O Si O O Si O O O O O O Si Hf O O Hf O Hf O Hf O O Hf O Hf O O O O O Hf Hf Hf O O Hf O O O Hf O Hf O Hf O O O O Hf Hf Hf Hf O Hf O O O Hf O O O O O Hf O Hf O O O O Hf O O O O Hf O O O O O Hf O O O O O O La O O O O O O O O In In La In O O La O In In La In La La O O O", "tags": "000101101000011110101101111000110100010111000001100111101000011001010111222211211122221111112221221122221111221112222112212122111112211121222211111111111111111111111111111111", "positions_angstrom": [[9.705, 2.914, 5.478], [5.353, 4.503, 6.889], [2.316, 9.972, 6.002], [5.144, 4.51, 10.847], [0.91, 6.389, 7.818], [9.549, 6.509, 12.21], [7.075, 4.241, 15.784], [0.956, 6.766, 6.219], [2.079, 7.074, 11.783], [6.154, 0.969, 8.084], [7.594, 1.298, 5.916], [10.492, 2.656, 8.628], [0.578, 3.699, 7.533], [7.763, 8.865, 10.2], [4.046, 1.861, 11.582], [1.608, 7.211, 10.237], [2.051, 9.982, 10.344], [9.18, 1.547, 6.254], [5.528, 10.066, 10.18], [6.654, 5.392, 6.509], [3.138, 5.738, 14.777], [2.247, 9.9, 11.947], [1.204, 1.643, 9.006], [9.482, 1.842, 12.493], [0.657, 6.953, 12.549], [5.245, 2.137, 12.569], [6.618, 3.965, 17.32], [7.882, 5.614, 7.515], [3.874, 9.891, 6.539], [2.011, 6.292, 9.004], [3.108, 5.823, 11.92], [6.592, 6.419, 10.217], [5.508, 2.968, 6.372], [6.932, 1.194, 15.854], [10.183, 0.298, 5.905], [0.75, 9.684, 6.468], [4.953, 0.424, 5.836], [7.914, 7.326, 9.804], [9.308, 1.839, 7.853], [3.488, 4.591, 10.914], [10.07, 0.24, 10.338], [3.063, 3.213, 11.683], [0.666, 5.363, 5.396], [6.073, 1.426, 6.518], [3.725, 6.947, 6.701], [9.153, 5.271, 6.67], [5.13, 4.514, 8.51], [2.5, 4.837, 9.625], [2.087, 6.038, 15.943], [10.303, 4.247, 6.211], [4.221, 5.457, 6.244], [9.737, 2.878, 10.066], [0.9, 0.107, 9.424], [7.7, 1.041, 10.775], [6.209, 4.942, 9.64], [3.804, 10.355, 8.103], [2.097, 7.645, 16.469], [2.442, 7.147, 5.765], [4.506, 8.368, 6.464], [0.769, 9.697, 8.101], [0.193, 8.203, 6.002], [6.961, 10.062, 10.968], [6.779, 9.833, 12.54], [7.91, 7.113, 8.165], [4.909, 0.551, 9.053], [3.196, 0.66, 12.293], [7.689, 4.542, 8.736], [4.266, 1.732, 9.965], [3.37, 6.848, 8.298], [0.908, 9.992, 12.82], [9.187, 6.723, 10.615], [9.268, 1.536, 10.925], [1.143, 6.627, 24.856], [1.135, 2.624, 23.288], [1.143, 5.15, 23.472], [4.641, 1.373, 24.868], [5.921, 3.677, 14.792], [3.026, 10.298, 19.987], [2.893, 5.476, 25.288], [1.195, 2.41, 21.138], [6.884, 6.889, 18.435], [8.29, 8.947, 19.635], [6.391, 4.036, 23.762], [6.393, 0.224, 25.295], [1.14, 1.369, 24.868], [8.139, 10.403, 23.474], [4.931, 0.922, 19.973], [1.246, 0.954, 19.601], [2.691, 9.124, 21.604], [2.251, 5.021, 17.18], [4.665, 7.364, 21.122], [4.494, 2.594, 21.136], [8.142, 6.625, 24.859], [4.638, 7.873, 23.281], [1.141, 10.405, 23.467], [9.839, 10.382, 19.924], [2.89, 2.666, 25.243], [8.136, 2.626, 23.283], [1.281, 6.276, 19.543], [8.19, 10.341, 16.65], [6.394, 7.916, 25.236], [8.14, 1.374, 24.867], [4.642, 10.401, 23.48], [2.891, 4.034, 23.767], [9.588, 5.982, 18.011], [9.924, 1.366, 21.286], [9.999, 3.842, 21.587], [6.563, 6.407, 21.132], [6.391, 9.288, 23.764], [9.89, 9.29, 23.753], [6.39, 9.959, 19.796], [8.097, 7.007, 17.034], [3.14, 10.597, 17.908], [4.642, 6.62, 24.863], [2.885, 7.918, 25.234], [9.884, 2.67, 25.244], [8.137, 7.876, 23.274], [10.039, 4.984, 19.758], [8.743, 7.511, 13.177], [9.892, 5.481, 25.286], [4.64, 5.149, 23.473], [8.21, 4.067, 19.688], [9.892, 7.921, 25.224], [1.226, 7.63, 21.21], [4.638, 2.622, 23.283], [2.89, 9.287, 23.759], [2.878, 6.596, 21.531], [9.775, 6.521, 21.036], [1.02, 2.924, 14.719], [6.448, 8.989, 21.644], [8.12, 7.678, 21.225], [9.892, 0.226, 25.284], [6.392, 5.474, 25.287], [9.917, 9.068, 21.647], [2.915, 1.286, 21.398], [8.225, 2.649, 21.169], [2.887, 0.224, 25.287], [4.571, 8.869, 19.764], [8.141, 5.153, 23.471], [1.144, 7.875, 23.27], [6.388, 2.667, 25.238], [9.889, 4.038, 23.767], [7.685, 0.991, 20.234], [1.014, 8.946, 19.532], [9.655, 8.491, 16.905], [9.444, 4.967, 12.614], [8.461, 3.487, 15.282], [4.501, 6.082, 19.544], [7.251, 1.684, 13.726], [7.497, 8.57, 15.786], [0.516, 6.054, 15.346], [2.862, 3.794, 21.52], [9.192, 0.14, 14.829], [6.547, 10.245, 17.868], [9.573, 0.584, 17.969], [7.354, 5.847, 15.553], [1.387, 10.458, 15.559], [6.296, 5.053, 19.258], [2.869, 4.907, 19.271], [3.614, 3.529, 14.428], [0.349, 1.124, 13.999], [2.869, 8.411, 12.247], [1.038, 3.587, 19.397], [5.308, 1.848, 17.511], [4.514, 3.45, 19.272], [10.096, 4.417, 14.466], [3.187, 9.53, 16.146], [6.258, 7.971, 14.018], [0.632, 7.553, 18.013], [10.401, 8.508, 14.638], [1.362, 1.708, 17.307], [6.344, 3.415, 21.583], [3.453, 2.24, 16.226], [4.603, 8.991, 14.898]]}, "run_times": ["melt and quench of 2 cells with the learned potential PET-MAD, 64 runs (174 atoms): 2,218 to 4,965 s each on 4 vCPUs (AMD EPYC, Intel Xeon).", "r²SCAN relaxation, 128 runs (174 atoms): 149 to 1,180 s each on 16 vCPUs (AMD EPYC, Intel Xeon).", "HSE06 single point, 4 runs (174 atoms): 470 to 795 s each on 16 vCPUs (AMD EPYC, Intel Xeon)."]}